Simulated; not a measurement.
{"formula": "Nb2NiOsSn2", "space_group": "I-42d", "property": "refractive index and optical absorption", "method": {"name": "r²SCAN by independent particles, moved to HSE06's gap, without excitons, local fields, phonons or spin–orbit coupling", "program": "dft", "known_error": "In our tests on 54 crystals with direct gaps over 1.2 eV, it missed the refractive index measured below the gap by 3% on average, while Abbe numbers were about a quarter too high, and absorption near the edge was often only half the measured."}, "notes": ["If p, d or f levels of Os form a band edge, spin–orbit coupling mixes them, which can brighten a weak or forbidden transition, though not one that parity forbids.", "The onsets share the error of HSE06's gap. In our tests on eight compounds of Cr, Fe, Co or Ni without moments, HSE06's gap was always wider than the measured one, by 0.5 to 2.3 eV, about as much as it lay above plain r²SCAN's.", "Coordinates of k are in the reciprocal axes of the conventional cell.", "The remaining notes are on the crystal's structure and ground state.", "In an intermetallic compound, boride, carbide or silicide of a transition metal, the gap in r²SCAN can be too wide as well as too narrow."], "values": {"refractive_index_at_long_wavelengths": 4.74, "electronic_permittivity": 22.5, "refractive_index_at_589_nm": 5.22, "refractive_index_at_589_nm_by_polarisation": {"across c": 4.98, "along c": 5.68}, "birefringence_at_long_wavelengths": 0.009, "birefringence_at_589_nm": 0.699, "abbe_number": null, "onset_of_direct_absorption_at_1_per_μm_eV": 1.23, "onset_above_band_gap_eV": 0.65, "onset_of_direct_absorption_at_10_per_μm_eV": 1.57, "direct_absorption_at_589_nm_per_μm": 66, "efficiency_of_an_ideal_solar_cell_0.5_μm_thick_by_direct_absorption_percent": 11.5}, "structure": {"cell": {"a": 6.11, "c": 12.181}, "sites": [["Nb", "8d", 0.2537, 0.25, 0.125], ["Ni", "4a", 0, 0, 0], ["Os", "4b", 0, 0, 0.5], ["Sn", "8d", 0.7656, 0.25, 0.125]], "relaxed_in": "r²SCAN", "starting_structure": "a calculated one from the Open Quantum Materials Database"}, "ground_state": {"method": "r²SCAN", "program": "dft", "energy_above_hull_meV_per_atom": 0, "magnetic_order": "none"}, "notes_on_the_results": {"notes": ["Every transition is moved up by 0.22 eV, which makes the least direct gap 0.91 eV, as in HSE06. The band gap in HSE06 is 0.59 eV, and without phonons nothing is absorbed between the two.", "The transition across r²SCAN's least direct gap, at a point near k = (0, 0, 0.11), is forbidden or nearly so: its Kane energy 2|p|²/m is under 0.01 eV. The first transition at that point whose mean Kane energy is 1 eV or more lies 0.74 eV higher.", "Direct absorption that is under 1 per μm, but can still matter in a thick piece, begins at the least direct gap of 0.91 eV.", "The polarisations' onsets lie close together: their spread, from where one reaches 1 per μm to where all do, is 0.05 eV.", "Up to 8 eV, the mean ε₂, smoothed by 0.1 eV, has a peak of 35 at 2.0 eV.", "Light of 589 nm lies above the direct gap, so the index there is the real part of a complex one, which we haven't tested and which can change fast with the wavelength. The mean index doesn't rise from 656 nm to 486, where it is 6.64 and 4.15, so it has no Abbe number.", "Sunlight (AM1.5G) offers 62.9 mA/cm² above the band gap of 0.59 eV, of which a film 500 nm thick on a mirror, with no reflection at its front, absorbs 40.5 by direct transitions. With only the radiative loss of a perfect absorber with that gap, a film's efficiency would be 11.5%. With so indirect a gap a real film also absorbs with a phonon's help, as silicon does, and could be far more efficient."]}, "run_times": {"this_property": ["HSE06 single point with band energies (12 atoms, 75 k-points, bands at 7 k-points): 90 s on 16 vCPUs (Intel Xeon).", "r²SCAN single point with independent-particle optics (12 atoms, 147 k-points, 173 bands, k·p interpolation between the k-points): 1.9 min on 4 vCPUs (Intel Xeon).", "r²SCAN single point with independent-particle optics (12 atoms, 147 k-points, 1 k-point for the optics, 58 empty bands): 50 s on 4 vCPUs (Intel Xeon).", "Together these used 35 vCPU-minutes."]}}